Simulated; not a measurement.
{"formula": "BSeF", "space_group": "C2/m", "property": "spin–orbit splittings at the band edges", "method": {"name": "r²SCAN with spin–orbit coupling", "program": "dft", "known_error": "In our tests on 11 semiconductors with no atom heavier than tellurium, r²SCAN's split-off energies were typically 5% under the measured ones (in Carrier and Wei, arXiv:cond-mat/0403409), while its gaps are usually too narrow, and its spin splittings have had only one test against measurement (Sakano et al., arXiv:1205.3005)."}, "notes": ["The bands, and so the gap, were made self-consistent with spin–orbit coupling, with no atom moved.", "The crystal has an inversion, which with time reversal keeps every level twofold, so no band's spins are split.", "Coordinates of k are in the reciprocal axes of the conventional cell.", "The remaining notes are on the crystal's structure and ground state.", "The gap in r²SCAN+rVV10 is typically 20 to 30% too narrow, by our tests."], "values": {"r²SCAN_gap_without_the_coupling_eV": 2.21, "r²SCAN_gap_with_the_coupling_eV": 2.18, "valence_top_at": "Γ", "conduction_bottom_at": "zone-boundary point k = (1, 0, −0.5)", "valence_spin_splitting_meV": 0, "valence_spin_splitting_coefficient_α_eV_Å": 0, "conduction_spin_splitting_meV": 0, "conduction_spin_splitting_coefficient_α_eV_Å": 0}, "structure": {"cell": {"a": 11.81, "b": 3.273, "c": 5.052, "beta": 90.97}, "sites": [["B", "4i", 0.1597, 0, 0.4457], ["Se", "4i", 0.3286, 0, 0.2943], ["F", "4i", 0.074, 0, 0.2697]], "relaxed_in": "r²SCAN+rVV10", "starting_structure": "a calculated one from the Alexandria database"}, "ground_state": {"method": "r²SCAN+rVV10", "program": "dft", "energy_above_hull_meV_per_atom": 88, "magnetic_order": "none"}, "notes_on_the_results": {"notes": ["Without the coupling, neither edge is a threefold level that lies clear of the other bands, so no split-off energy is given.", "The remaining notes are on the crystal's structure and ground state.", "The crystal's relaxation began in space group P-1 with 6 atoms in the primitive cell, and ended within 0.03 Å of the higher symmetry of space group C2/m."]}, "run_times": {"this_property": ["r²SCAN single point, 2 runs (6 atoms): 4 s (90 k-points) and 13 s (384 k-points) on 4 vCPUs (AMD EPYC).", "r²SCAN single point with band energies, 2 runs (6 atoms, 90 k-points): 6 s (bands at 45 k-points) and 12 s (bands at 298 k-points) on 4 vCPUs.", "r²SCAN+SOC single point with band energies (6 atoms, 90 k-points, with a search for the band edges over many further k-points): 4 s on 16 vCPUs (AMD EPYC).", "Together these used 3.4 vCPU-minutes."]}}